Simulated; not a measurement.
{"material": "amorphous GeO₂", "defect": "interstitial Na", "method": "These results are calculated by density functional theory, in the hybrid HSE06 unless a key names another functional. The film is modelled by 6 periodic cells, with no surface, which were chosen from 11 for a low energy and a wide gap. First the learned potential PET-MAD-S 1.6 quenched them from the melt at about 60 K/ps, with springs to keep hot anions from pairing. r²SCAN then aged each by keeping whichever of over 100 local disturbances lowered it, and r²SCAN+rVV10 relaxed it to zero stress. Plain r²SCAN then relaxed its atoms once more. Each site is a random hollow of a cell. The film only relaxes about the defect, and isn't melted or annealed with it, so an impurity that was there during growth may be bonded otherwise. The search can move the defect by a bond or more, and to another place at each charge. Our plane-wave PAW DFT code relaxed each charge at fixed volume and spin, first in r²SCAN (500 eV) from distorted starts and from the neighbouring charges' structures, and then in HSE06 (450 eV) from the best of those, at the k-point (¼, ¼, ¼), with Γ too for the band edges. Spin–orbit coupling and zero-point motion are left out. Charged cells have Kumagai and Oba's correction, and vertical levels that of Gake et al., both in our own code, with the film's dielectric constants from perturbation theory in r²SCAN, at Γ in one to three of its cells.", "known_error": "In our tests, mostly on vacancies, H and main-group guests in oxides and nitrides, a site's thermodynamic level in HSE06 moved by 0.05 eV in VASP at the same structures (root mean square), by 0.2 in a cell four times as large, and by 0.2 with 60% more starts, which moved a mean of six sites by 0.1. Most hardly moved, and a few by 1 eV or more. Those starts moved HSE06's vertical levels by 0.4 eV, and formation energies in both HSE06 and r²SCAN by 0.2, apart from two sites in Si₃N₄. Where we compared them, HSE06's gaps of such cells lay from about 1.5 eV under measured ones (SiO₂ and AlN) to about 1 over (Nb₂O₅), so whether a level near an edge is in a real film's gap isn't settled.", "check_against_measurements": "In HSE06, eleven vertical levels in amorphous oxides were 0.9 eV from measured absorption, photoemission and detrapping energies (root mean square), which misses our bar of 0.6, though an absorption also has the attraction that these leave out. The error in a change was 1.2 eV, against 2.1 for predicting none. HSE06's thermodynamic levels in two silicate glasses failed against redox potentials in melts: under 80% of pairs were in order, and changes were worse than predicting none. A melt compensates each charge and these cells don't, and the errors follow the defect's charge, by about 1 eV for each unit.", "definitions": "A level is the Fermi level at which two relaxed charges are equal in energy, whatever barrier lies between them. A vertical level keeps the atoms of its first charge, and has no attraction between electron and hole. Each method's edges are its own highest filled and lowest empty levels of the same cell with nothing added. They can be tail states, and they and the film's own traps can lie on the miscoordinated atoms that a fast quench leaves. U is the level at which a charge gains an electron less that at which it loses one. It is given only at sites where every carrier is on or beside the defect, and the spin on the Na changes in both steps with no bond between anions made or broken, so its mean needn't be the difference of the mean levels. A carrier counts as spread if under about half of it lies in a sphere of 15 atoms' volume. So small a cell can't hold a shallow, hydrogen-like state. A state with no unpaired electron is spin-restricted. Each method has its own state of each charge, which is the lowest that it found, except that one with a spread carrier has to be 0.7 eV lower to count, and one with a carrier trapped elsewhere 0.5 eV. Charges that weren't tried can be lower, as the film itself can trap further carriers. A bond is any contact within 0.45 Å of the covalent radii's sum that no third atom bridges at over 80°. Formation energies have the Fermi level at the method's own valence edge, and exchange atoms with bcc Na. They leave out what the glass itself gained, where undoing the defect shows a gain. If the Na held all the change, its formal valence would be the charge. An atom's spin or share is that in its Voronoi cell.", "charges_tried": ["+1", "0"], "site": "5 of 6", "place_angstrom": [5.31, 10.05, 1.68], "the_host_cells_atoms_by_number_of_bonds_in_r2scan": {"Ge": {"4": 36}, "O": {"2": 72}}, "structure_before_relaxing_made_from_the_r2scan_host": {"lattice_angstrom": [[12.326, -0.205, -0.277], [-0.206, 11.805, -0.128], [-0.279, -0.127, 11.4]], "positions_angstrom": {"Ge1": [4.34, 6.1, 3.84], "Ge2": [3.3, 0.14, 9.24], "Ge3": [2.19, 4.35, 8.9], "Ge4": [5.08, 2.06, 2.57], "Ge5": [4.16, 5.97, 7.0], "Ge6": [8.89, 7.92, 3.61], "Ge7": [11.45, 9.47, 8.55], "Ge8": [5.05, 1.23, 6.77], "Ge9": [4.36, 2.43, 10.8], "Ge10": [7.1, 5.72, 4.65], "Ge11": [1.97, 9.57, 7.82], "Ge12": [6.59, 3.94, 7.17], "Ge13": [1.63, 4.59, 3.51], "Ge14": [11.07, 9.94, 3.8], "Ge15": [8.91, 7.89, 9.43], "Ge16": [0.25, 2.47, 1.56], "Ge17": [8.96, 4.91, 8.85], "Ge18": [4.72, 11.15, 3.91], "Ge19": [4.97, 8.71, 7.75], "Ge20": [1.49, 6.27, 11.2], "Ge21": [6.52, 8.93, 5.05], "Ge22": [4.21, 7.78, 1.2], "Ge23": [-0.07, 11.8, -0.16], "Ge24": [9.91, 2.14, 8.42], "Ge25": [1.78, 11.07, 4.94], "Ge26": [0.57, 1.84, 8.25], "Ge27": [-0.16, 6.57, 2.27], "Ge28": [1.33, 9.04, 0.97], "Ge29": [6.85, 10.15, 9.62], "Ge30": [10.08, 4.5, 0.68], "Ge31": [7.22, 1.48, 10.13], "Ge32": [10.77, -0.15, 6.56], "Ge33": [2.85, 2.35, 4.96], "Ge34": [10.52, 0.23, 1.87], "Ge35": [8.05, 2.21, 1.78], "Ge36": [7.4, 8.48, 0.58], "O37": [3.23, 10.33, 4.32], "O38": [3.37, 3.57, 9.93], "O39": [3.03, 5.42, 2.92], "O40": [0.95, 1.52, 0.26], "O41": [9.11, 6.57, 8.31], "O42": [0.83, 5.72, 1.1], "O43": [0.9, 7.92, 10.92], "O44": [11.26, 3.22, 0.68], "O45": [4.82, 0.31, 2.57], "O46": [10.51, 10.1, 7.22], "O47": [8.13, 7.38, 10.91], "O48": [8.25, 8.95, 4.89], "O49": [11.92, 1.11, 2.44], "O50": [7.26, 4.5, 8.68], "O51": [7.61, 4.64, 5.91], "O52": [4.96, 4.43, 6.87], "O53": [0.27, 5.69, 3.72], "O54": [1.84, 3.76, 5.03], "O55": [7.19, -0.01, 9.24], "O56": [3.48, 6.52, 0.2], "O57": [4.59, 0.12, 8.04], "O58": [5.86, 2.55, 9.88], "O59": [3.05, 9.11, 1.33], "O60": [0.45, 8.76, 8.11], "O61": [2.81, 5.73, 8.04], "O62": [5.49, 0.42, 5.3], "O63": [8.57, 6.21, 3.86], "O64": [5.26, 9.51, 9.26], "O65": [1.95, 0.91, 4.52], "O66": [11.51, 1.82, 9.05], "O67": [6.77, 2.4, 2.94], "O68": [8.04, 8.41, 2.18], "O69": [6.19, 7.2, 5.11], "O70": [1.93, 1.17, 9.05], "O71": [0.47, 10.14, 4.3], "O72": [5.85, 9.59, 6.51], "O73": [3.6, 6.4, 5.4], "O74": [4.69, 7.49, 2.85], "O75": [10.52, 8.55, 9.69], "O76": [5.76, 5.04, 3.75], "O77": [10.76, 0.04, 0.12], "O78": [9.85, 3.79, 7.83], "O79": [0.74, 10.65, 0.89], "O80": [4.7, 2.92, 1.1], "O81": [6.48, 2.19, 7.13], "O82": [3.96, 0.72, 10.73], "O83": [5.35, 7.01, 7.78], "O84": [0.32, 8.25, 2.21], "O85": [8.77, 2.19, 9.74], "O86": [7.5, 10.12, -0.07], "O87": [5.73, 8.04, 0.39], "O88": [-0.04, 0.96, 6.87], "O89": [5.91, 9.89, 3.72], "O90": [9.18, 1.11, 2.51], "O91": [10.6, 8.24, 3.83], "O92": [9.54, 0.94, 7.18], "O93": [7.43, 1.29, 0.43], "O94": [7.95, 9.15, 8.67], "O95": [2.52, 10.31, 9.31], "O96": [3.27, 8.54, 7.31], "O97": [9.59, 4.95, 10.46], "O98": [1.19, 3.42, 7.83], "O99": [1.78, 10.89, 6.68], "O100": [1.07, 5.17, 9.96], "O101": [1.54, 3.29, 2.34], "O102": [10.51, 5.95, 1.6], "O103": [3.54, 2.09, 6.54], "O104": [10.4, 10.38, 2.26], "O105": [-0.26, 11.12, 9.6], "O106": [10.32, 11.2, 4.77], "O107": [8.61, 3.82, 1.36], "O108": [4.12, 2.75, 3.84], "Na109": [5.31, 10.05, 1.68]}}, "gap_in_hse06_ev": 5.19, "gap_in_r2scan_ev": 3.9, "levels": [{"charges": "+1/0", "above_valence_edge_in_hse06_ev": null, "below_conduction_edge_in_hse06_ev": null, "notes_on_hse06": ["Here there is no value, as a carrier is spread over the cell at charge 0."]}], "states_in_hse06": [{"charge": "+1", "unpaired_electrons": 0, "lowest_of_the_charges_tried_at_fermi_levels": "throughout the gap", "formation_energy_in_r2scan_ev": -5.37, "correction_included_in_hse06_ev": 0.39, "bonds_of_the_added_Na": "O at 2.32, O at 2.38, O at 2.41, O at 2.66 Å", "unpaired_electrons_tried_in_either_method": [0], "starts": {"HSE06": 1, "r²SCAN": 6}, "largest_force_ev_per_angstrom": 0.019, "relaxed_positions_of_atoms_that_moved_over_0.15_angstrom": {"O44": [11.34, 3.32, 0.51], "O49": [11.8, 1.26, 2.44], "O68": [8.12, 8.52, 2.11], "O71": [0.45, 10.07, 4.47], "O87": [5.66, 8.34, 0.5], "O90": [9.07, 0.92, 2.45], "O97": [9.42, 4.99, 10.52], "O104": [10.57, 10.38, 2.28], "O107": [8.71, 3.72, 1.45], "Na109": [4.55, 10.76, 0.4]}}, {"charge": "0", "unpaired_electrons": 1, "carriers": "some spread over the cell", "bonds_of_the_added_Na": "O at 2.33, O at 2.38, O at 2.41, O at 2.63 Å", "atoms_with_most_spin": [{"atom": "Ge36", "spin": 0.02, "from_the_added_atom_angstrom": 3.6, "bonds": "O at 1.72, O at 1.75, O at 1.76, O at 1.77 Å"}], "unpaired_electrons_tried_in_either_method": [1], "starts": {"HSE06": 2, "r²SCAN": 14}, "largest_force_ev_per_angstrom": 0.011, "relaxed_positions_of_atoms_that_moved_over_0.15_angstrom": {"O44": [11.34, 3.32, 0.52], "O47": [8.01, 7.43, 10.84], "O49": [11.81, 1.26, 2.43], "O71": [0.46, 10.07, 4.46], "O87": [5.65, 8.36, 0.5], "O90": [9.07, 0.93, 2.45], "O104": [10.57, 10.37, 2.27], "Na109": [4.57, 10.75, 0.4]}}]}